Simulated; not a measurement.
{"formula": "Li3Np3TiS8", "space_group": "R-3m", "property": "relaxed structure and formation energy", "method": {"name": "r²SCAN", "program": "dft", "known_error": "On compounds of Pa to Cm in our tests, with or without rVV10, it missed over 50 measured formation enthalpies by 0.07 to 0.08 eV per atom and 147 volumes by 2.2% on average."}, "notes": ["A learned potential took the relaxation's first steps, and DFT finished it. No distortion of lower symmetry was looked for, except any that an order of spins or orbitals brings, so the crystal may be unstable against one.", "The values with spin–orbit coupling rest on a further run, with no atom moved and the spins started along c. All the others leave it out. With Pa to Cm we haven't tested the coupling's effect on the formation energy against measurement, and it can differ much between functionals and between programs.", "The hull is built from a list of measured and predicted phases of these elements, in the same method. Most of those were relaxed by a learned potential and then loosely by DFT, which in a few left the potential's cell as it was.", "In our tests the cohesive energies of 22 transition metals missed by 0.4 eV per atom on average, and a compound carries its elements' errors in proportion.", "In our tests the cohesive energies of Th to Cm missed by up to 1 eV per atom.", "A label such as S1 counts that element's sites, in the structure's order.", "The formation energy is relative to bcc Li, α-Np, ω-Ti (lower in r²SCAN than its usual form) and orthorhombic S₈.", "Our list of phases has no other structure of this formula, so none was compared.", "A partly filled 5f shell has several states in r²SCAN, and a calculation can end in one that is up to 0.1 eV per atom above the lowest, with another gap and another ranking of the magnetic orders.", "The moments on neptunium are the spins alone, without the orbital moment, which opposes the spin and is usually as large or larger. The real moments on neptunium, and their order, may be quite different, or they may vanish.", "Neptunium has no stable isotope, so this crystal is radioactive.", "r²SCAN can give a metal moments that are too large, or that the real one lacks, and can choose the wrong order."], "caution": "Some of these results are doubtful; see the notes after them.", "values": {"formation_energy_eV_per_atom": -1.823, "energy_above_hull_meV_per_atom": 39, "cohesive_energy_eV_per_atom": 4.9, "band_gap_eV": 0.0, "states_at_fermi_level_per_eV_per_atom": 0.1, "unenhanced_sommerfeld_coefficient_mJ_per_K2_per_mol_of_atoms": 0.23, "density_g_per_cm3": 5.29, "volume_Å3_per_atom": 21.69, "magnetic_order": "ferromagnetic", "kind_of_order_is_decided_in_this_method": false, "net_moment_μB_per_formula_unit": 12.0, "formation_energy_with_spin_orbit_eV_per_atom": -1.792, "band_gap_with_spin_orbit_eV": 0.0, "states_at_fermi_level_with_spin_orbit_per_eV_per_atom": 0.13, "dimensions_of_bonding": 3, "is_polar": false, "nearest_neighbours_Å": {"Ti–S": 2.5, "Li–S": 2.7, "Np–S": 2.76}, "neighbours": {"Li": "6 S at 2.70 Å [LiS₆ octahedron, angles 82 to 98°]", "Np": "6 S (2 at 2.76 and 4 at 2.78 Å) [NpS₆ octahedron, angles 79 to 101°]", "Ti": "6 S at 2.50 Å [TiS₆ octahedron]", "S1": "3 Li at 2.70 Å and 3 Np at 2.76 Å", "S2": "1 Ti at 2.50 Å, 2 Li at 2.70 Å and 2 Np at 2.78 Å"}, "shortest_distances_of_other_pairs_Å": {"Li–Np": 3.8, "Li–Ti": 3.8, "Li–Li": 3.92, "Np–Np": 3.92, "Np–Ti": 3.92}, "lowest_mixture_of_other_formulas": [{"formula": "Np2S3", "space_group": "Pnma", "share_of_atoms": 0.5, "formation_energy_eV_per_atom": -2.181, "structure_is_from": "the Materials Project"}, {"formula": "Li2TiS3", "space_group": "C2/m", "share_of_atoms": 0.4, "formation_energy_eV_per_atom": -1.552, "structure_is_from": "Alexandria"}, {"formula": "Li2S", "space_group": "Fm-3m", "share_of_atoms": 0.1, "formation_energy_eV_per_atom": -1.511, "structure_is_from": "the Materials Project"}], "energy_above_that_mixture_meV_per_atom": 39}, "structure": {"cell": {"a": 7.849, "c": 18.296}, "sites": [["Li", "9d", 0.5, 0, 0.5], ["Np", "9e", 0.5, 0, 0], ["Ti", "3a", 0, 0, 0], ["S", "6c", 0, 0, 0.2473], ["S", "18h", 0.1506, 0.8494, 0.0784]], "relaxed_in": "r²SCAN", "before_relaxation": {"source": "a calculated one from the Alexandria database", "left_out_as_compressed": true, "compared_with": "the relaxed cell, which is over 3% larger"}}, "notes_on_the_results": {"notes": ["The states at the Fermi level are averaged over about 0.1 eV. Its bands overlap so little that this average may be what gives it most of them, so they and the Sommerfeld coefficient are only rough.", "Through its 6 S, Li shares edges with 4 Li, 4 Np and 2 Ti, and corners with 6 Np. Through its 6 S, Np shares edges with 4 Li, 4 Np and 2 Ti, and corners with 6 Li. Through its 6 S, Ti shares edges with 6 Li and 6 Np.", "The magnetic order is undecided, since the lowest states are too close to rank with confidence.", "The Ti ions lie on a symmetry axis and, by a rough count from the net moment, may have their d level partly filled, and no run started from a Jahn–Teller distortion that alternates from ion to ion. So r²SCAN could have missed a gap that needs such a distortion, or an order of the orbitals or charges.", "It has no gap, as the valence and conduction bands overlap, by at least 0.19 eV. r²SCAN puts the filled 5f levels of neptunium too high and the empty ones too low, which can close a gap, and then makes its magnetic order unreliable.", "With spin–orbit coupling it has no gap, as the valence and conduction bands, of both spins together, overlap by at least 0.20 eV. Without it there is none, as they overlap by at least 0.19 eV. The two overlaps come from different k-points, so a change in them needn't all be the coupling's.", "Its bands, in r²SCAN, touch or overlap only slightly, and that functional can close a real gap."]}, "run_times": {"relaxation_and_ground_state": ["The learned potential PET-OMat, first guess at the structure, which DFT may not use (15 atoms): 8 s on 4 vCPUs (AMD EPYC).", "r²SCAN single point, 3 runs (15 atoms, spin-polarised): from 25 s (5×5×5 k-mesh, light settings) to 1.7 min (3×3×3 k-mesh) on 4 vCPUs (AMD EPYC), summing to 2.6 min.", "r²SCAN single point, 11 runs (spin-polarised): from 19 s (15 atoms, 128 k-points, light settings) to 6.5 min (30 atoms, 64 k-points, light settings) on 16 vCPUs, summing to 23 min.", "r²SCAN relaxation (15 atoms, 5×5×5 k-mesh, spin-polarised, 7 steps): 68 s on 16 vCPUs (AMD EPYC).", "r²SCAN single point with band energies, 3 runs (15 atoms, 400 k-points, spin-polarised): from 44 s (bands at 101 k-points) to 92 s (bands at 15 k-points) on 16 vCPUs, summing to 3.6 min.", "r²SCAN single point with density of states (15 atoms, 4×4×4 k-mesh, 8×8×8 k-mesh for the density of states, spin-polarised): 19 s on 16 vCPUs (AMD EPYC).", "r²SCAN+SOC single point with density of states (15 atoms, 4×4×4 k-mesh, 8×8×8 k-mesh for the density of states): 9.6 min on 16 vCPUs (Intel Xeon).", "r²SCAN+SOC single point with band energies (15 atoms, 4×4×4 k-mesh, bands at 13 k-points): 6.0 min on 16 vCPUs (Intel Xeon).", "Together these used 12 vCPU-hours."]}}